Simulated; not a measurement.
{"formula": "MoN2", "space_group": "P6_3/mmc", "property": "large polarons", "method": {"name": "r²SCAN, by Fröhlich's model and Feynman's solution of it, from the band masses, the Born charges and the vibrations at Γ", "program": "dft", "known_error": "In our tests on six simple semiconductors and halides, the electrons' coupling lay within 20% of the value that follows from measurements in five (listed by Devreese, arXiv:cond-mat/0004497) and was half of it in CuCl (whose measured phonon we took from memory), and holes, edges of d or f bands and compounds of Pb, Bi or Po weren't tested."}, "notes": ["Masses are in electron masses, at the polar phonons' energy from each band edge, and α is the Fröhlich coupling. The model leaves out short-range forces, which can trap a carrier whatever its α.", "Here k is in the reciprocal vectors of the cell that is given.", "The remaining notes are on the crystal's structure and ground state.", "The gap in r²SCAN is typically 20 to 30% too narrow, by our tests."], "caution": "Some of these results are doubtful; see the notes after them.", "values": {"electron_frohlich_coupling": null, "electron_polaron_binding_meV": null, "electron_polaron_mass_m_e": null, "hole_frohlich_coupling": 0.002, "hole_polaron_binding_meV": 0.13, "hole_polaron_mass_m_e": 0.5, "mean_longitudinal_polar_phonon_meV": 81}, "structure": {"cell": {"a": 2.912, "c": 7.715}, "sites": [["Mo", "2c", "1/3", "2/3", 0.25], ["N", "4e", 0, 0, 0.0893]], "relaxed_in": "r²SCAN", "starting_structure": "a calculated one from the Open Quantum Materials Database"}, "ground_state": {"method": "r²SCAN", "program": "dft", "energy_above_hull_meV_per_atom": 32, "magnetic_order": "none"}, "notes_on_the_results": {"notes": ["ε∞ is 15.88 and ε₀ is 15.9, and 1/ε∞ − 1/ε₀, as a mean over directions, is 0.000183. The longitudinal polar modes that screen most lie between 70 and 96 meV.", "Electrons, at Γ: the conductivity mass is 1.5, and α uses ⟨√m⟩² = 1.5, over 2 bands. Summed over the polar modes, α is 0.00, and with a mean phonon of 79 meV the length √(ħ/2mω) is 5.6 Å. That is only a few atomic spacings, so the model's values are rough. The polaron is bound by 0.22 meV, and its mass is 1.5. With the band's anisotropy, the coupling is taken to add to the polaron's mass as α = 0.00 would in a round band. By direction and band, the masses run from about 0.68 to 5.2 or more, so one mass stands for them only roughly. None of these numbers for the electrons counts as a value, since in r²SCAN another valley at a point near k = (0.36, 0.28, 0), or a flat stretch of the band, lies within 0.05 eV of their edge, and the model leaves that out.", "Holes, at H: the conductivity mass is 0.50, and α uses ⟨√m⟩² = 0.50, over 2 bands. Summed over the polar modes, α is 0.00, and with a mean phonon of 81 meV the length √(ħ/2mω) is 9.7 Å. The polaron is bound by 0.13 meV, and its mass is 0.50.", "With so narrow a calculated gap, ε∞ and a light band's mass can be far off, and the polarons' values with them."]}, "run_times": {"this_property": ["r²SCAN DFPT Γ-point phonons, permittivity and Born charges with their ground state (6 atoms, 484 k-points, further k-points of its own for the field's response): 13 s on 16 vCPUs (AMD EPYC).", "r²SCAN single point with band energies, 5 runs (6 atoms, 192 k-points): from 4 s (bands at 1 k-point) to 6 s (bands at 14 k-points) on 4 vCPUs (Intel Xeon), summing to 27 s.", "Together these used 5.3 vCPU-minutes."]}}